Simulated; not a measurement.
{"formula": "Sr3SnSe4", "space_group": "P4/mmm", "property": "effective masses", "method": {"name": "r²SCAN+rVV10 without spin–orbit coupling or phonons, as the bare bands' conductivity masses, averaged over each edge's carriers at 300 K", "program": "The DFT code and BoltzTraP2 26.3.1", "known_error": "In our tests against HSE06 with spin–orbit coupling, r²SCAN's mean masses were 8% off for the electrons of 12 semiconductors and 13% off for the holes of nine, which were mostly too light."}, "notes": ["A carrier's mass is the harmonic mean over directions.", "The distance to the next band is the least at one k-point, among the states within 0.1 eV of the edge.", "Spin–orbit coupling on its heavy atoms can change the masses markedly."], "caution": "The crystal's structure or ground state is in some doubt; see the notes after the results.", "values": {"electron_mass_mₑ": 0.18, "electron_masses_by_direction_mₑ": {"in the ab plane": 0.12, "along c": 16}, "electron_density_of_states_mass_mₑ": 0.63, "effective_density_of_conduction_states_at_300_K_per_cm3": 1.3e+19, "conduction_bottom_at": "X", "distance_to_the_next_conduction_band_eV": 0.77, "hole_mass_mₑ": 0.16, "hole_masses_by_direction_mₑ": {"in the ab plane": 0.11, "along c": 28}, "hole_density_of_states_mass_mₑ": 0.62, "effective_density_of_valence_states_at_300_K_per_cm3": 1.2e+19, "valence_top_at": "R", "distance_to_the_next_valence_band_eV": 1.77}, "structure": {"cell": {"a": 4.371, "c": 12.399}, "sites": [["Sr", "1a", 0, 0, 0], ["Sr", "2h", 0.5, 0.5, 0.2531], ["Sn", "1b", 0, 0, 0.5], ["Se", "1c", 0.5, 0.5, 0], ["Se", "1d", 0.5, 0.5, 0.5], ["Se", "2g", 0, 0, 0.2532]], "relaxed_in": "r²SCAN+rVV10", "starting_structure": "a calculated one, made by putting other elements into a structure from the Materials Project or the Crystallography Open Database and relaxing it with the learned potential PET-OMat"}, "ground_state": {"method": "r²SCAN+rVV10", "program": "dft", "energy_above_hull_meV_per_atom": 23, "magnetic_order": "none"}, "notes_on_the_results": {"notes": ["The remaining notes are on the crystal's structure and ground state.", "At its size, the gap in r²SCAN+rVV10 is typically 20 to 40% too narrow, by our tests, and can be under half the real one."]}, "run_times": {"this_property": ["r²SCAN+rVV10 single point with band energies (8 atoms, 100 k-points, bands at 40 k-points): 13 s on 4 vCPUs (AMD EPYC).", "r²SCAN+rVV10 single point with band energies, 5 runs (8 atoms, 100 k-points): from 8 s (bands at 86 k-points) to 14 s (bands at 320 k-points) on 16 vCPUs (AMD EPYC), summing to 52 s.", "BoltzTraP2, band interpolation and Boltzmann transport (8 atoms, 2 bands, 520 irreducible k-points): 14 s on 4 vCPUs (AMD EPYC).", "Together these used 16 vCPU-minutes."]}}